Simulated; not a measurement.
{"formula": "YCo3Ga2", "space_group": "P6/mmm", "property": "magnetocrystalline anisotropy and orbital moments", "method": {"name": "r²SCAN with spin–orbit coupling, in the projected form, by second variation, summed by tetrahedra, without the spins' canting", "program": "dft", "known_error": "On 20 ferromagnetic metals in our tests, given their measured structures and orders, it had the measured easy direction for 16 and the anisotropy constant within a factor of two for 10, but another order can reverse its sign. r²SCAN has no unique form for spins that can tilt. On 60 random magnets with small cells, in the DFT code but with smearing, older PAW data and coarser k-meshes, the spin–orbit part in its multicollinear form, which we trust less, differed from the projected form's by a median of 21%, and had the other sign for 6."}, "notes": ["The anisotropy is for 0 K, and includes the dipolar energy. We haven't tested the orbital moments against measurements.", "The remaining notes are on the crystal's structure and ground state.", "A real form can lie above another if it is made at high pressure or temperature. DFT can also misrank two forms, as r²SCAN puts rutile above anatase, and hcp Co above bcc.", "r²SCAN puts the magnetic metals Cr, Fe and Co too low in energy beside many of their compounds, so one that has been made can seem unstable, most of all where that element is among its competing phases.", "r²SCAN can give a metal moments that are too large, or that the real one lacks, and can choose the wrong order."], "caution": "Some of these results are doubtful; see the notes after them.", "values": {"anisotropy_constant_MJ_per_m3": -0.23, "anisotropy_energy_meV_per_magnetic_atom": -0.043, "easy_plane_at_right_angles_to": "c", "direction_is_clear_of_the_k_point_error": true, "orbital_moments_μB": {"spins along c": {"Y1": -0.014, "Co1": 0.068, "Co2": 0.068}, "spins along a": {"Y1": -0.009, "Co1": 0.074, "Co2": 0.071}}}, "structure": {"cell": {"a": 8.781, "c": 3.992}, "sites": [["Y", "1a", 0, 0, 0], ["Y", "2d", "1/3", "2/3", 0.5], ["Co", "3f", 0.5, 0, 0], ["Co", "6l", 0.1856, 0.3712, 0], ["Ga", "6k", 0.3073, 0, 0.5]], "relaxed_in": "r²SCAN", "starting_structure": "a measured one from the Crystallography Open Database"}, "ground_state": {"method": "r²SCAN", "program": "dft", "energy_above_hull_meV_per_atom": 76, "magnetic_order": "antiferromagnetic"}, "notes_on_the_results": {"notes": ["In the calculated order, spins are parallel out to 3.89 Å, and opposed in all of the Co1–Co1 pairs at 3.99 Å and in all of the Co2–Co2 pairs at 3.99 Å. An element's sites are numbered as they come in the structure. The real crystal's pattern can be another.", "Spin–orbit coupling is added to the collinear state by second variation. In r²SCAN the spin moments within atomic spheres are Y1 ±0.18, Co1 ±1.87, Co2 ±1.25 μB.", "The spins lie in the plane at right angles to c. Along c they cost 0.043 meV per magnetic atom more, so K = −0.231 MJ/m³, to within about 0.025 from the k-points and how they are summed.", "In meV per magnetic atom, the energy along a less that along c is made of −0.0039 from spin–orbit coupling in second variation with smearing, −0.0053 from removing the smearing and −0.0335 from the dipolar fields between the atoms (without a sample's shape). Half the change in each element's spin–orbit energy is Y −0.0120, Co +0.0396, Ga −0.0310. That splits what two elements cause together equally between them, and would add up to the first part if second order were exact. The shares leave out what removing the smearing adds, so they are at best a rough guide to which element causes the anisotropy.", "Orbital moments are means over a site's atoms, projected on orthogonalised (Löwdin) atomic orbitals, in second variation, and positive where parallel to the atom's spin.", "The elements' parts nearly cancel, so second variation may be far off a self-consistent result.", "The dipolar part is summed over the spin density of the run without spin–orbit coupling. It leaves out each atom's field on itself, taking an atom to be all the points that lie nearest to it. With touching spheres as the atoms, it would be −0.0326 meV per magnetic atom, in place of −0.0335.", "In its projected form, r²SCAN sees the spin density only along the direction that is being tested, so a tilt of the spins away from that direction has no exchange field. Symmetry lets the spins cant when they lie along some of these directions. The projected form leaves out the energy of that canting, which can exceed the whole anisotropy, and reverse its sign.", "The finest k-mesh has 1,000 points. The directions' energies are summed on it by tetrahedra, which have no smearing but converge more slowly with the k-mesh. The density, the spin and orbital moments and the elements' shares have a Gaussian smearing of 0.1 eV. The PAW data and the cutoff, of 561 eV, are the defaults of the DFT code.", "The remaining notes are on the crystal's structure and ground state.", "Another structure of this formula, one built by analogy with a form of TbCo₃Ga₂, in space group P-62m, lies 21 meV per atom below the crystal."]}, "run_times": {"this_property": ["r²SCAN single point (36 atoms, 5×5×5 k-mesh, spin-polarised): 72 s on 16 vCPUs (Intel Xeon).", "NumPy and SciPy, dipolar sum over the spin density: 26 s on 16 vCPUs (Intel Xeon).", "r²SCAN single point with force-theorem magnetic anisotropy, continued from the converged state (36 atoms, 5×5×5 k-mesh, 10×10×10 k-mesh for the non-self-consistent bands, spin-polarised): 8.8 min on 16 vCPUs (Intel Xeon).", "Together these used 2.8 vCPU-hours."]}}